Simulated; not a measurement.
{"formula": "Ti4MnPt5", "space_group": "Pmmm", "property": "magnetic ground state among collinear orders", "method": {"name": "r²SCAN", "program": "dft", "known_error": "On metals of V to Ni other than oxides and halides in our tests, it told rightly whether a magnet has a net moment or is an antiferromagnet in 82 of 96, made strong magnets' net moments 14% too large on average, and gave moments to 13 of 22 that have no magnetic order. Its competing phases and elements may have used any of our builds. Put on one zero, their energies agreed within 0.13 meV per atom in nine of ten, but about one magnetic run in fifty ended in another state."}, "notes": ["The moments are spins alone, and a site's is that within a sphere whose radius is about 0.4 of its atom's shortest bond.", "A label such as Ti1 counts that element's sites, in the structure's order.", "The values with spin–orbit coupling rest on a further run, with no atom moved and the spins started along c. All the others leave it out.", "Moments that are too large can reverse the polarisation's sign, as they do in iron.", "In our tests r²SCAN made most magnetic metals' net moments too large, a few by over half. A weak moment can be several times too large, and even a large one may not be real."], "caution": "Some of these results are doubtful; see the notes after them.", "values": {"magnetic_order": "ferrimagnetic", "kind_of_order_is_decided_in_this_method": false, "net_moment_μB_per_formula_unit": 1.3, "magnetisation_T": 0.099, "site_moments_μB": {"Ti1": -0.61, "Ti2": -0.61, "Mn": 3.97, "Pt2": 0.14}, "spin_polarisation_at_fermi_level_percent": -20, "with_spin_orbit": {"sizes_of_spin_moments_μB": {"Ti": 0.6, "Mn": 3.95}, "net_spin_moment_μB_per_formula_unit": 1.33}, "without_it_on_the_same_k_points": {"sizes_of_spin_moments_μB": {"Ti": 0.61, "Mn": 3.96}, "net_spin_moment_μB_per_formula_unit": 1.31}, "list_of_orders_from_another_structure_or_filling": [{"order": "spins opposed in half of the Mn–Mn pairs at 3.34 Å, all at 4.73 Å and all at 13.95 Å", "energy_meV_per_magnetic_atom": -1.7}, {"order": "parallel spins on Mn with Ti2 opposed", "energy_meV_per_magnetic_atom": 0}, {"order": "spins opposed in none of the Mn–Mn pairs at 3.34 Å, none at 4.73 Å and all at 13.95 Å", "energy_meV_per_magnetic_atom": 3.7}, {"order": "spins opposed in half of the Mn–Mn pairs at 3.34 Å, all at 4.73 Å and none at 13.95 Å", "energy_meV_per_magnetic_atom": 30}, {"order": "spins opposed in all of the Mn–Mn pairs at 3.34 Å, none at 4.73 Å and all at 13.95 Å", "energy_meV_per_magnetic_atom": 100}]}, "structure": {"cell": {"a": 2.828, "b": 3.83, "c": 14.079}, "sites": [["Ti", "2q", 0, 0, 0.1974], ["Ti", "2q", 0, 0, 0.3992], ["Mn", "1a", 0, 0, 0], ["Pt", "1h", 0.5, 0.5, 0.5], ["Pt", "2t", 0.5, 0.5, 0.0994], ["Pt", "2t", 0.5, 0.5, 0.2997]], "relaxed_in": "r²SCAN", "starting_structure": "a calculated one from the Alexandria database"}, "ground_state": {"method": "r²SCAN", "program": "dft", "energy_above_hull_meV_per_atom": 21}, "notes_on_the_results": {"notes": ["By their coarse meshes of k-points, the list's energies can be several meV off.", "The runs in the list of orders had another structure, spin state or filling of the orbitals than the ground state, so their energies don't measure the coupling of its spins.", "The polarisation is averaged over about 0.1 eV, and is negative since it favours the minority spin.", "The crystal's relaxation began in space group P4/mmm with 10 atoms in the primitive cell, and didn't keep that symmetry.", "The magnetic order is undecided, since an order that lay near or below parallel spins in rougher runs has no final run on this structure. The values are for the lowest that has one.", "This is the lowest state found from nine collinear starts. The list's distances and energies, per Mn, are from rougher runs with fewer k-points, on the structure to which parallel spins first relaxed. With the two compared states relaxed and with the full k-points, the best other state whose large spins aren't parallel lies 54 meV per Mn higher. The list leaves out further states, from +60 up.", "Parallel spins gain 586 meV per Mn by a distortion that changes the crystal's symmetry, to which an opposed order led.", "Another order, which lay 3.7 meV per Mn above parallel spins in the rougher runs, has no final run on this state's structure. So their lead may be smaller."]}}